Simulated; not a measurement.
{"formula": "K2NaCoH6", "space_group": "Fm-3m", "property": "spin–orbit splittings at the band edges", "method": {"name": "r²SCAN with spin–orbit coupling", "program": "dft", "known_error": "In our tests on 11 semiconductors with no atom heavier than tellurium, r²SCAN's split-off energies were typically 5% under the measured ones (in Carrier and Wei, arXiv:cond-mat/0403409), while its gaps are usually too narrow, and its spin splittings have had only one test against measurement (Sakano et al., arXiv:1205.3005)."}, "notes": ["The bands, and so the gap, were made self-consistent with spin–orbit coupling, with no atom moved.", "The crystal has an inversion, which with time reversal keeps every level twofold, so no band's spins are split.", "The remaining notes are on the crystal's structure and ground state.", "The gap in r²SCAN is typically 20 to 30% too narrow, by our tests."], "values": {"r²SCAN_gap_without_the_coupling_eV": 2.04, "r²SCAN_gap_with_the_coupling_eV": 1.99, "valence_top_at": "Γ", "conduction_bottom_at": "X", "valence_split_off_energy_eV": 0.1, "valence_spin_splitting_meV": 0, "valence_spin_splitting_coefficient_α_eV_Å": 0, "conduction_spin_splitting_meV": 0, "conduction_spin_splitting_coefficient_α_eV_Å": 0}, "structure": {"cell": {"a": 7.83}, "sites": [["K", "8c", 0.25, 0.25, 0.25], ["Na", "4a", 0, 0, 0], ["Co", "4b", 0.5, 0.5, 0.5], ["H", "24e", 0.2998, 0, 0]], "relaxed_in": "r²SCAN", "starting_structure": "a calculated one from the Open Quantum Materials Database"}, "ground_state": {"method": "r²SCAN", "program": "dft", "energy_above_hull_meV_per_atom": 3, "magnetic_order": "none"}, "notes_on_the_results": {"notes": ["Without the coupling, the valence edge at W has three levels within 41 meV. With it, the second pair of levels there lies 100 meV lower than the first, and the third 122 meV lower. That fits one threefold level which the crystal field has split, with a split-off energy of 105 meV, though the levels' orbitals weren't examined. The coupling has the reverse of its sign in p orbitals, so papers often give this energy a minus sign.", "Without the coupling, the conduction edge isn't a threefold level that lies clear of the other bands, so it gets no split-off energy."]}, "run_times": {"this_property": ["r²SCAN+SOC single point with band energies (10 atoms, 4×4×4 k-mesh, with a search for the band edges over many further k-points): 5 s on 16 vCPUs (Intel Xeon)."]}}